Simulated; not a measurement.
{"formula": "Ag2GeS3", "space_group": "Cmc2_1", "property": "an insulator's quasiparticle gap, as photoemission measures it", "method": {"name": "G₀W₀, starting from the crystal as relaxed in r²SCAN", "program": "dft", "settings": {"start": "HSE06"}, "as_run": ["G₀W₀ from HSE06, by the DFT code, on the structure that r²SCAN relaxed in the DFT code, with the screening's full dependence on frequency and without spin–orbit coupling or phonons."], "by_quantity": ["band gap, least direct gap: G₀W₀ from HSE06"], "in_general": "One step of many-body perturbation theory corrects a starting functional's band edges for screened exchange and correlation. Excitons, phonons and spin–orbit coupling, which usually lower absorption edges, are left out. Started from r²SCAN it averaged 0.1 eV above 24 simple solids' measured gaps, and started from HSE06 0.3, scattering by 0.2. Those tests extrapolated the basis, where this calculation takes the DFT code's correction for it, and their errors needn't hold where compact d or f levels form a band edge. The DFT code calculates the quasiparticle levels. Our own scripts extrapolate them in k-points, apply the DFT code's correction for the incomplete basis, interpolate the corrections onto the crystal's denser bands, and for heavy atoms may estimate spin–orbit coupling from its effect in r²SCAN."}, "notes": ["G₀W₀ from HSE06, by the DFT code, on the structure that r²SCAN relaxed in the DFT code, with the screening's full dependence on frequency and without spin–orbit coupling or phonons."], "caution": "Some of these results are doubtful; see the notes after them.", "structure": {"cell": {"a": 11.814, "b": 7.04, "c": 6.451}, "sites": [["Ag", "8b", 0.1549, 0.1475, 0], ["Ge", "4a", 0, 0.3407, 0.4713], ["S", "4a", 0, 0.3592, 0.8348], ["S", "8b", 0.1565, 0.1956, 0.3889]], "relaxed_in": "r²SCAN", "starting_structure": "a calculated one from the Materials Project"}, "values": {"band_gap_by_G₀W₀_from_HSE06_in_eV": 2.17, "least_direct_gap_by_G₀W₀_from_HSE06_in_eV": 2.28, "excess_of_the_least_direct_gap_over_the_band_gap_by_G₀W₀_from_HSE06_in_eV": 0.11}, "notes_on_the_results": {"notes": ["Band gap by G₀W₀: 2.17 eV, indirect, from the zone-boundary point k = (1, 0, 0) to Γ. The least direct gap is 2.28 eV, at Γ. Here k is in the reciprocal axes of the conventional cell.", "In HSE06, G₀W₀'s two edge states lie 1.65 eV apart. With bare exact exchange in place of HSE06's exchange and correlation they would lie 7.9 eV apart, so screening takes back 5.8 eV. The quasiparticles' weights Z are 0.78 at the top and 0.81 at the bottom.", "Convergence: 64 k-points, with the screening and the empty bands cut off at 100 eV, give an unconverged 1.89 eV between the final edge states. Extrapolating the mesh, from 27 and 64 points, changes that by 0.00 eV. The DFT code's own correction for the incomplete basis, taken from two further runs on that finer mesh, one without it and one with it and with the program's own choice of bands and screening cutoff, changes those states' separation by +0.27 eV. The numerical error is about ±0.25 eV, mostly from the basis. That error's share from the basis isn't measured for this crystal, but is taken as 40% of the correction, and at least 0.25 eV.", "The compact d levels of Ag converge very slowly with the basis in GW, so where they form a band edge, the gap rests on the DFT code's correction for that basis, and may be off by a few tenths of an eV. Spin–orbit coupling changes r²SCAN's gap by under 0.02 eV."], "on_the_method": {"caveats": ["The compact d levels of Ag converge very slowly with the basis in GW, so where they form a band edge, the gap rests on the DFT code's correction for that basis, and may be off by a few tenths of an eV.", "The numerical error is about ±0.25 eV, mostly from the basis. That error's share from the basis isn't measured for this crystal, but is taken as 40% of the correction, and at least 0.25 eV."], "uncertainty_of_the_calculation": {"band gap": "0.25 eV"}}}, "run_times": {"this_calculation": ["G₀W₀@HSE06 quasiparticle energies with their ground state (12 atoms, 3×3×3 k-mesh, 679 bands, 100 eV screening cutoff): 51 s on 16 vCPUs (Intel Xeon).", "G₀W₀@HSE06 quasiparticle energies with their ground state (12 atoms, 64 k-points, 679 bands, 100 eV screening cutoff): 2.1 min on 60 vCPUs (AMD EPYC).", "G₀W₀@HSE06 quasiparticle energies without the basis correction, with their ground state (12 atoms, 64 k-points, 679 bands, 100 eV screening cutoff): 1.9 min on 16 vCPUs (Intel Xeon).", "G₀W₀@HSE06 quasiparticle energies with the basis correction, with their ground state (12 atoms, 64 k-points, 415 bands, 100 eV screening cutoff): 99 s on 16 vCPUs (Intel Xeon).", "r²SCAN single point with band energies, 2 runs (12 atoms, 96 k-points): 18 s (bands at 2 k-points) and 20 s (bands at 18 k-points) on 4 vCPUs (AMD EPYC).", "r²SCAN+SOC single point with band energies (12 atoms, 72 k-points, with a search for the band edges over many further k-points): 24 s on 16 vCPUs (Intel Xeon).", "Together these used 3.4 vCPU-hours."]}}